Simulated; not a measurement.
{"formula": "LaRh3", "space_group": "P6_3/mmc", "property": "electric field gradients and quadrupole couplings", "method": {"name": "r²SCAN", "program": "dft", "known_error": "In our tests on 74 crystals, 83 quadrupole couplings of various elements lay typically 10% from the measured ones, and within 25% four times in five, though small ones can be far off."}, "notes": ["The gradients are for atoms at rest. Vzz is the tensor's principal value of largest size. A coupling is the size of eQVzz/h, for the isotope's tabulated quadrupole moment Q (Stone, IAEA, INDC(NDS)-0833, 2021). A site's number counts its element's sites in the structure's order."], "caution": "Some of these results are doubtful; see the notes after them.", "values": {"sites": {"La1": {"Vzz_1e21_V_per_m2": 12.4, "asymmetry": 0.0, "Vzz_axis": "along c", "isotope": "139La", "quadrupole_coupling_size_MHz": 61.7, "highest_NQR_line_MHz": 13.2}, "La2": {"Vzz_1e21_V_per_m2": 0.42, "asymmetry": 0.0, "Vzz_axis": "along c", "isotope": "139La", "quadrupole_coupling_size_MHz": 2.1, "highest_NQR_line_MHz": 0.45}, "Rh1": {"Vzz_1e21_V_per_m2": -7.57, "asymmetry": 0.0}, "Rh2": {"Vzz_1e21_V_per_m2": 2.02, "asymmetry": 0.0}, "Rh3": {"Vzz_1e21_V_per_m2": -2.38, "asymmetry": 0.0}, "Rh4": {"Vzz_1e21_V_per_m2": -4.09, "asymmetry": 0.13}}}, "structure": {"cell": {"a": 5.318, "c": 17.702}, "sites": [["La", "2c", "1/3", "2/3", 0.25], ["La", "4f", "1/3", "2/3", 0.0429], ["Rh", "2a", 0, 0, 0], ["Rh", "2b", 0, 0, 0.25], ["Rh", "2d", "1/3", "2/3", 0.75], ["Rh", "12k", 0.1665, 0.333, 0.6286]], "relaxed_in": "r²SCAN", "starting_structure": "a calculated one from the Materials Project"}, "ground_state": {"method": "r²SCAN", "program": "dft", "energy_above_hull_meV_per_atom": 0, "magnetic_order": "none"}, "notes_on_the_results": {"notes": ["At La2, a coarser mesh of k-points changes the gradient by 6%.", "At Rh1, Rh2, Rh3 and Rh4, a coarser mesh of k-points may change the gradient by up to a quarter, or by 0.04 × 10²¹ V/m² where it is small."]}, "run_times": {"this_property": ["r²SCAN single point with electric field gradients, 2 runs (24 atoms): 18 s (300 k-points) and 35 s (576 k-points) on 16 vCPUs (AMD EPYC)."]}}